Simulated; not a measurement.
{"formula": "PdCl2", "space_group": "R-3", "property": "spin–orbit splittings at the band edges", "method": {"name": "r²SCAN with spin–orbit coupling", "program": "dft", "known_error": "In our tests on 11 semiconductors with no atom heavier than tellurium, r²SCAN's split-off energies were typically 5% under the measured ones (in Carrier and Wei, arXiv:cond-mat/0403409), while its gaps are usually too narrow, and its spin splittings have had only one test against measurement (Sakano et al., arXiv:1205.3005)."}, "notes": ["The bands, and so the gap, were made self-consistent with spin–orbit coupling, with no atom moved.", "The crystal has an inversion, which with time reversal keeps every level twofold, so no band's spins are split.", "Coordinates of k are in the reciprocal axes of the conventional cell.", "The remaining notes are on the crystal's structure and ground state.", "Another structure of this formula may hold other molecules, as an isomer does, and then isn't a form of the same compound."], "caution": "The crystal's structure or ground state is in some doubt; see the notes after the results.", "structure": {"cell": {"a": 12.916, "c": 8.536}, "sites": [["Pd", "18f", 0.0582, 0.1669, 0.3392], ["Cl", "18f", 0.0507, 0.7768, 0.5017], ["Cl", "18f", 0.0586, 0.1677, 0.8169]], "relaxed_in": "r²SCAN+rVV10", "starting_structure": "a calculated one from the Materials Project"}, "values": {"r²SCAN_gap_without_the_coupling_eV": 1.32, "r²SCAN_gap_with_the_coupling_eV": 1.28, "valence_top_at": "near zone-boundary point k = (1, 0, 0)", "conduction_bottom_at": "zone-boundary point k = (0, 1, 0.5)", "valence_spin_splitting_meV": 0, "valence_spin_splitting_coefficient_α_eV_Å": 0, "conduction_spin_splitting_meV": 0, "conduction_spin_splitting_coefficient_α_eV_Å": 0}, "ground_state": {"method": "r²SCAN+rVV10", "program": "dft", "energy_above_hull_meV_per_atom": 5, "magnetic_order": "none"}, "notes_on_the_results": {"notes": ["Without the coupling, neither edge is a threefold level that lies clear of the other bands, so no split-off energy is given.", "The remaining notes are on the crystal's structure and ground state.", "The crystal lies 5 meV per atom above another structure of this formula, one from the Materials Project in space group P2_1/c.", "In our tests on crystals of molecules, so narrow a gap in r²SCAN+rVV10 was typically 25 to 40% narrower than HSE06's."]}, "run_times": {"this_property": ["r²SCAN single point (18 atoms, 3×3×3 k-mesh): 12 s on 4 vCPUs (Intel Xeon).", "r²SCAN single point (18 atoms, 5×5×5 k-mesh): 4 s on 16 vCPUs (AMD EPYC).", "r²SCAN single point with band energies (18 atoms, 3×3×3 k-mesh, bands at 52 k-points): 8 s on 16 vCPUs (Intel Xeon).", "r²SCAN single point with band energies, 2 runs (18 atoms, 3×3×3 k-mesh): 16 s (bands at 7 k-points) and 26 s (bands at 22 k-points) on 4 vCPUs (Intel Xeon).", "r²SCAN+SOC single point with band energies (18 atoms, 3×3×3 k-mesh, with a search for the band edges over many further k-points): 8 s on 16 vCPUs (AMD EPYC).", "Together these used 8.9 vCPU-minutes."]}}